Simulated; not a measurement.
{"formula": "TiCu5Zn4", "space_group": "P4/mmm", "property": "plasma frequency and Fermi velocity", "method": {"name": "r²SCAN", "program": "The DFT code and BoltzTraP2 26.3.1", "known_error": "In our tests on 28 metals, its plasma frequencies missed the measured ones by 13% in the median and were mostly too high, most of all in the magnets Fe and FeSn, at 1.7 and 2.6 times the measured."}, "notes": ["BoltzTraP2 interpolated the bands from 1411 irreducible k-points. The sums over the Fermi surface are at 300 K, without spin–orbit coupling. The plasma frequency is Drude's, unscreened. All electrons are taken to have one mean free path λ, which isn't calculated. Correlations that make electrons heavier are left out.", "These are the figures of the magnetic order that is given, and can change much with that order.", "The remaining notes are on the crystal's structure and ground state.", "r²SCAN can give a metal moments that are too large, or that the real one lacks, and can choose the wrong order."], "caution": "The crystal's structure or ground state is in some doubt; see the notes after the results.", "values": {"plasma_frequency_eV": 6.54, "rms_fermi_velocity_1e5_m_per_s": 7.6, "resistivity_times_mean_free_path_1e-16_ohm_m2": 9.18, "lowest_plasma_frequency_eV": 5.06, "highest_plasma_frequency_eV": 7.17, "resistivity_times_mean_free_path_along_best_axis_1e-16_ohm_m2": 7.8, "resistivity_times_mean_free_path_along_worst_axis_1e-16_ohm_m2": 14.2}, "structure": {"cell": {"a": 2.851, "c": 15.75}, "sites": [["Ti", "1a", 0, 0, 0], ["Cu", "1d", 0.5, 0.5, 0.5], ["Cu", "2h", 0.5, 0.5, 0.1126], ["Cu", "2h", 0.5, 0.5, 0.306], ["Zn", "2g", 0, 0, 0.208], ["Zn", "2g", 0, 0, 0.4031]], "relaxed_in": "r²SCAN", "starting_structure": "a calculated one from the Alexandria database"}, "ground_state": {"method": "r²SCAN", "program": "dft", "energy_above_hull_meV_per_atom": 31, "magnetic_order": "antiferromagnetic", "kind_of_order_is_decided_in_this_method": false}, "notes_on_the_results": {"notes": ["The plasma frequency is 7.17 eV in the ab plane and 5.06 along c, with a root mean square of 6.54. On their own k-mesh, these sums have 0.36 states per eV and atom at the Fermi level.", "The resistivity times λ is 7.80 × 10⁻¹⁶ Ω m² in the ab plane and 14.2 along c, with a harmonic mean of 9.18.", "The remaining notes are on the crystal's structure and ground state.", "The magnetic order is undecided, since the lowest states are too close to rank with confidence."]}, "run_times": {"this_property": ["r²SCAN single point with band energies, 18 runs (20 atoms, 338 k-points, spin-polarised): from 38 s (bands at 45 k-points) to 1.7 min (bands at 289 k-points) on 16 vCPUs (AMD EPYC), summing to 21 min.", "BoltzTraP2, band interpolation and Boltzmann transport, 5 runs (20 atoms, 30 bands): from 12 s (45 irreducible k-points) to 46 s (1,411 irreducible k-points) on 4 vCPUs (AMD EPYC), summing to 2.2 min.", "Together these used 5.8 vCPU-hours."]}}